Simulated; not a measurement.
{"formula": "KNbI3Cl3", "space_group": "R3m", "property": "effective masses", "method": {"name": "r²SCAN+rVV10 without spin–orbit coupling or phonons, as the bare bands' conductivity masses, averaged over each edge's carriers at 300 K", "program": "The DFT code and BoltzTraP2 26.3.1", "known_error": "In our tests against HSE06 with spin–orbit coupling, r²SCAN's mean masses were 8% off for the electrons of 12 semiconductors and 13% off for the holes of nine, which were mostly too light."}, "notes": ["A carrier's mass is the harmonic mean over directions.", "The distance to the next band is the least at one k-point, among the states within 0.1 eV of the edge.", "Spin–orbit coupling on its heavy atoms can change the masses markedly.", "Spin–orbit coupling splits a degenerate valence top, and can make the holes' density-of-states mass lighter.", "Coordinates of k are in the reciprocal axes of the conventional cell.", "The remaining notes are on the crystal's structure and ground state.", "With spin–orbit coupling a gap in r²SCAN+rVV10 is usually too narrow, so it needn't be nearer the real one than the gap without."], "caution": "The crystal's structure or ground state is in some doubt; see the notes after the results.", "structure": {"cell": {"a": 7.779, "c": 17.667}, "sites": [["K", "3a", 0, 0, 0], ["Nb", "3a", 0, 0, 0.2361], ["I", "9b", 0.1659, 0.8341, 0.3271], ["Cl", "9b", 0.1887, 0.8113, 0.8264]], "relaxed_in": "r²SCAN+rVV10", "starting_structure": "a calculated one, made by putting other elements into a structure from the Materials Project or the Crystallography Open Database and relaxing it with the learned potential PET-OMat"}, "values": {"electron_mass_mₑ": 1.4, "electron_masses_by_direction_mₑ": {"in the ab plane": 1.4, "along c": 1.5}, "electron_density_of_states_mass_mₑ": 6.0, "effective_density_of_conduction_states_at_300_K_per_cm3": 3.7e+20, "conduction_bottom_at": "zone-boundary point k = (0, 0.5, 1)", "distance_to_the_next_conduction_band_eV": 0.0, "hole_mass_mₑ": 1.1, "hole_masses_by_direction_mₑ": {"in the ab plane": 0.83, "along c": 2.6}, "hole_density_of_states_mass_mₑ": 2.9, "effective_density_of_valence_states_at_300_K_per_cm3": 1.3e+20, "valence_top_at": "Γ", "distance_to_the_next_valence_band_eV": 0.0}, "ground_state": {"method": "r²SCAN+rVV10", "program": "dft", "energy_above_hull_meV_per_atom": 74, "magnetic_order": "none"}, "notes_on_the_results": {"notes": ["The conduction band comes within 0.02 eV of its bottom at Γ too.", "Two bands meet at the valence top, to within 5 meV.", "The remaining notes are on the crystal's structure and ground state.", "The crystal's relaxation moved far from the starting structure.", "At its size, the gap in r²SCAN+rVV10 is typically 20 to 40% too narrow, by our tests, and can be under half the real one."]}, "run_times": {"this_property": ["r²SCAN+rVV10 single point with band energies (8 atoms, 80 k-points, bands at 31 k-points): 38 s on 4 vCPUs (Intel Xeon).", "r²SCAN+rVV10 single point with band energies, 4 runs (8 atoms, 80 k-points): from 29 s (bands at 195 k-points) to 45 s (bands at 251 k-points) on 16 vCPUs (Intel Xeon), summing to 2.6 min.", "BoltzTraP2, band interpolation and Boltzmann transport (8 atoms, 6 bands, 449 irreducible k-points): 8 s on 4 vCPUs (AMD EPYC).", "Together these used 45 vCPU-minutes."]}}